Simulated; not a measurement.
{"formula": "Rb3As", "space_group": "P6_3/mmc", "property": "spin–orbit splittings at the band edges", "method": {"name": "r²SCAN with spin–orbit coupling", "program": "dft", "known_error": "In our tests on 11 semiconductors with no atom heavier than tellurium, r²SCAN's split-off energies were typically 5% under the measured ones (in Carrier and Wei, arXiv:cond-mat/0403409), while its gaps are usually too narrow, and its spin splittings have had only one test against measurement (Sakano et al., arXiv:1205.3005)."}, "notes": ["The bands, and so the gap, were made self-consistent with spin–orbit coupling, with no atom moved.", "The crystal has an inversion, which with time reversal keeps every level twofold, so no band's spins are split."], "caution": "The crystal's structure or ground state is in some doubt; see the notes after the results.", "structure": {"cell": {"a": 6.023, "c": 10.624}, "sites": [["Rb", "2b", 0, 0, 0.25], ["Rb", "4f", "1/3", "2/3", 0.5818], ["As", "2c", "1/3", "2/3", 0.25]], "relaxed_in": "r²SCAN+rVV10", "starting_structure": "a calculated one from the Materials Project"}, "values": {"r²SCAN_gap_without_the_coupling_eV": 0.2, "r²SCAN_gap_with_the_coupling_eV": 0.2, "valence_top_at": "M", "conduction_bottom_at": "Γ", "valence_spin_splitting_meV": 0, "valence_spin_splitting_coefficient_α_eV_Å": 0, "conduction_spin_splitting_meV": 0, "conduction_spin_splitting_coefficient_α_eV_Å": 0}, "ground_state": {"method": "r²SCAN+rVV10", "program": "dft", "energy_above_hull_meV_per_atom": 0, "magnetic_order": "none"}, "notes_on_the_results": {"notes": ["Without the coupling, the valence edge at M has three levels within 242 meV. With it, the second pair of levels there lies 142 meV lower than the first, and the third 282 meV lower. The closest fit to one threefold level has a split-off energy of 140 meV. That doesn't count as a value, since without the coupling another level lies only 274 meV beyond them, and may be among those pairs.", "Without the coupling, the conduction edge isn't a threefold level that lies clear of the other bands, so it gets no split-off energy.", "The remaining notes are on the crystal's structure and ground state.", "In r²SCAN+rVV10, a gap as narrow as this crystal's is often half the real one, or less."]}, "run_times": {"this_property": ["r²SCAN single point, 2 runs (8 atoms): 6 s (48 k-points) and 9 s (144 k-points) on 4 vCPUs (AMD EPYC).", "r²SCAN single point with band energies, 2 runs (8 atoms, 75 k-points): 8 s (bands at 18 k-points) and 11 s (bands at 56 k-points) on 4 vCPUs (AMD EPYC).", "r²SCAN+SOC single point with band energies (8 atoms, 75 k-points, with a search for the band edges over many further k-points): 11 s on 16 vCPUs (AMD EPYC).", "Together these used 5.2 vCPU-minutes."]}}